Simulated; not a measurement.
{"formula": "WO3", "space_group": "P-1", "property": "doping limits", "method": {"name": "r²SCAN supercells of the charged native defects, at one k-point, corrected for their size, and set against HSE06's band edges", "program": "VASP 6.6.1, with our DFT code for the band edges and the permittivity, and pydefect 0.10.1 for the correction", "known_error": "Where two crystals' limits differed by 0.75 eV or more, the one with the lower value had reached the higher measured carrier density in 26 of 26 p-type pairs, mostly against three oxides, and 36 of 47 n-type ones, and in wide gaps the limits can be too hopeful by 0.7 eV or more."}, "notes": ["A limit is the Fermi level at which the first of these native defects costs nothing, and says nothing of whether a dopant dissolves or is shallow.", "The remaining notes are on the crystal's structure and ground state.", "The gap in r²SCAN is typically 20 to 30% too narrow, by our tests."], "caution": "Some of these results are doubtful; see the notes after them.", "values": {"host_band_gap_eV": 2.97, "p_type_limit_above_valence_band_eV": null, "n_type_limit_below_conduction_band_eV": -1.0, "growth_for_these_limits": "the best for each doping"}, "structure": {"cell": {"a": 7.361, "b": 7.525, "c": 7.734, "alpha": 89.02, "beta": 89.31, "gamma": 89.33}, "sites": [["W", "2i", 0.2429, 0.022, 0.284], ["W", "2i", 0.2488, 0.5244, 0.2167], ["W", "2i", 0.2514, 0.5292, 0.7192], ["W", "2i", 0.257, 0.0267, 0.7815], ["O", "2i", -0.0001, 0.9667, 0.2828], ["O", "2i", 0.0019, 0.4663, 0.7805], ["O", "2i", 0.2178, 0.5351, 0.4947], ["O", "2i", 0.2154, 0.0342, 1.0052], ["O", "2i", 0.2169, 0.2586, 0.276], ["O", "2i", 0.214, 0.7588, 0.7693], ["O", "2i", 0.2855, 0.7589, 0.2246], ["O", "2i", 0.2835, 0.2585, 0.731], ["O", "2i", 0.2823, 0.488, 0.9947], ["O", "2i", 0.2843, 0.9871, 0.5054], ["O", "2i", 0.4979, 0.4655, 0.282], ["O", "2i", 0.4996, 0.0331, 0.2153]], "relaxed_in": "r²SCAN", "starting_structure": "a measured one from the Crystallography Open Database"}, "ground_state": {"method": "r²SCAN", "program": "our DFT code", "energy_above_hull_meV_per_atom": 0, "magnetic_order": "none"}, "notes_on_the_results": {"notes": ["The limits are from vacancies of W and O; interstitial W and O; the antisites O on W and W on O. Of the sites of W and O, only three each were calculated. Net charges are in brackets, with any spin. With its electrons paired, each is taken at its usual charges, or, if it has none, at growing charges of both signs, up to one that is too great for it, and beyond 4 only as far as its ions' full charges lead. Unpaired electrons are tried where one of those states has a level for them. A listed state needn't be the defect's stable one anywhere in the gap, and at a high charge may include carriers that the host traps beside it. The supercell has 64 atoms, and its images lie 10.5 Å apart. There, at one mean-value k-point, away from Γ, VASP relaxed 74 defect structures with PBEsol, and then, with r²SCAN, each defect's best at each charge that it held. A relaxation stops, often at its first step in the second functional, once it is predicted to gain under 4 meV more in the first or 8 meV in the second, and that gain is counted. One that runs out of steps may have up to 50 meV left. The size correction (after Kumagai and Oba) uses a static permittivity of 11 to 79 by axis.", "Aligned by the mean electrostatic potential, HSE06's valence-band top lies 0.68 eV below r²SCAN's, and its conduction-band bottom 0.29 eV above r²SCAN's, whose gap is 2.00 eV with the supercell's settings. These values leave out spin–orbit coupling, which narrows the ground state's gap by 0.05 eV. HSE06 can make a gap this wide too narrow, and both limits too hopeful. In our tests the limits were up to 0.7 eV too hopeful in main-group oxides and nitrides, and the gaps fell shortest in salts, while those of titanates and a tantalate were about right. The chemical potentials are bounded by the crystal's competing phases, calculated in our DFT code with r²SCAN at 0 K, and by O₂ at 1000 K and 1 bar, with free energies from CODATA and the NIST-JANAF tables. Any lower form of its own formula is ignored.", "p-type limit: not settled, since the whole cell rearranged around one form of W on O (8+), which might pin first. The structures that did settle put it at 1.67 eV or more, counted from the valence-band top into the gap. With the Fermi level at that value, interstitial W (6+) costs nothing. This is with chemical potentials, counted from the elements at 0 K, of −5.95 eV for W and −1.10 eV for O, in equilibrium with O₂ gas at 1000 K and 1 bar.", "In that growth, with the Fermi level at the valence-band top, the formation energies, in the order in which the donors would pin it, are −10.02 eV for interstitial W (6+), −11.80 eV for W on O (8+), −2.90 eV for the O vacancy (2+), 5.73 eV for O on W (3+, spin 1/2), 6.37 eV for O on W (2+, spin 1) and 7.22 eV for O on W (+, spin 1/2). Interstitial W (6+) has 6 O at 1.86 to 2.13 Å, and 3 O atoms have moved 0.6 to 0.7 Å towards it.", "n-type limit: −1.00 eV, counted from the conduction-band bottom into the gap, and so inside the band. Only with the Fermi level there would the W vacancy (6−) cost nothing. This is in the growth that favours n-type doping most, with chemical potentials, counted from the elements at 0 K, of −2.35 eV for W and −2.30 eV for O, in equilibrium with solid W₉O₂₆ (structure by analogy). The limit depends on how stable solid W₉O₂₆ really is, for which only a predicted structure was used.", "In that growth, with the Fermi level at the conduction-band bottom, the formation energies, in the order in which the acceptors would pin it, are 6.00 eV for the W vacancy (6−), 11.15 eV for O on W (8−), 7.61 eV for the W vacancy (5−, spin 1/2), 3.09 eV for interstitial O (2−), 9.40 eV for O on W (6−), 9.59 eV for O on W (5−, spin 1/2), 10.16 eV for O on W (4−), 10.37 eV for O on W (3−, spin 1/2), 3.93 eV for interstitial O (−, spin 1/2) and 11.77 eV for O on W (2−). Where a defect costs more at a greater charge, by these energies it never takes that charge with the Fermi level in the gap. Around the W vacancy (6−), its 5 nearest O (at first 1.76 to 2.05 Å away) move by 0.1 to 0.3 Å outwards.", "O on W (4+) is left out, since it doesn't hold that charge here, and takes electrons from the valence band or from distant atoms. W on O (2+), W on O (4+), W on O (6+), the W vacancy (7−), O on W (7−), W on O (2−) and W on O (−) are left out, since each doesn't hold that charge here, and gives electrons to the conduction band or to distant atoms. Whether a defect holds a charge was tested only in PBEsol or r²SCAN, so a state that is left out might be held with the Fermi level between r²SCAN's band edge and HSE06's. The n-type limit lies beyond r²SCAN's own band edge, so such a state could pin the Fermi level sooner. A hole or an electron in a wide orbital that is made of a band's own states is taken to move with that band's edge from r²SCAN to HSE06. The formation energies above include that change, which is 0.59 eV for O on W (8−). Far inside a band, a charge state that wasn't calculated can form first. So may one that the defect doesn't hold at the band's edge. Such a limit can therefore be too hopeful, by up to about 1 eV."]}, "run_times": {"this_property": ["Our DFT code, r²SCAN single point (32 atoms, 3×3×3 k-mesh): 17 s on 4 vCPUs (Intel Xeon 6975P-C).", "Our DFT code, HSE06 single point (32 atoms, 3×3×3 k-mesh): 2.1 min on 32 vCPUs (AMD EPYC).", "Our DFT code, r²SCAN single point with band energies (32 atoms, 48 k-points, bands at 4 k-points): 31 s on 16 vCPUs (Intel Xeon).", "Our DFT code, r²SCAN DFPT Γ-point phonons, permittivity and Born charges with their ground state (32 atoms, 36 k-points, further k-points of its own for the field's response): 4.0 min on 16 vCPUs (AMD EPYC).", "pydefect, finite-size charge corrections, 91 runs: 1 to 3 s each on 4 vCPUs, summing to 3.5 min.", "Its runs, timed or not, include those on the perfect crystal, and any on an element, but not those behind its hull of competing phases."]}}